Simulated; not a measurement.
{"material": "amorphous Lu₁O₁.₀₉N₀.₂₇ on 4H-SiC", "family": "amorphous insulators on GaN and silicon carbide", "design": {"channel": "4H-SiC", "host": "Lu", "guest": null, "share": 0.2, "nitrogen": 0.2}, "what": "one periodic stack of amorphous Lu₁O₁.₀₉N₀.₂₇ and 4H-SiC(0001), with two interfaces", "formula": "Lu41C120H24N13O54Si120", "method": "Quenched from the melt with the learned potential PET-MAD, and partly relaxed in r²SCAN with the channel's inner planes held. The barriers use this stack's line-up, HSE06 edges for the channel, and dielectric-dependent PBE0 edges for the vibrating glass. The channel is two mirrored halves, whose backs are capped with hydrogen and face each other across a gap.", "check_against_measurements": {"summary": "Barriers for holes were compared with 18 photoemission values from three groups, mostly of simple oxides on GaN. A change of insulator within one group's values was 0.63 eV off, against 1.03 eV for predicting no change, but among the metal oxides alone it was hardly better than predicting no change. Barriers for electrons failed the same check (1.6 eV off, no better than no change), and oxynitrides, the interface's own dipole and the other properties are unchecked.", "properties": {"barrier for holes": {"bar": "missed, with an error in a change of 0.63 eV, where 0.5 was allowed and predicting no change gives 1.03", "least_change_taken_as_resolved": "0.65 eV"}}, "failed": {"barrier for electrons": "an error in a change of 1.63 eV, against a bar of 0.50 and 1.60 for predicting no change"}}, "known_limit": "Against 12 measured cases on GaN and SiC, ten of this method's conduction edges were within about 0.8 eV, as often high as low. MgO's was about 3 eV too low, and that of an oxide of Al and Ti 1.5 eV too high. So a change in the barrier for electrons between insulators was no better than predicting none.", "caveats": ["By our own rule, a cell is partly crystallised if its cations' strongest Bragg peak is over half a perfect crystal's. Glassy ones have 0.15 to 0.4 of it, and some lie between.", "The hybrid's gaps of these glasses can miss those of real films by about 2 eV either way. Silica's is 9.9 eV against a measured 8.9 (Afanas'ev and Stesmans, 2000), and MgO's barriers on GaN are 2.3 eV for holes and 0.1 for electrons, against a measured 1.2 and 2.8 (Supardan and colleagues, 2019)."], "quench_ps": 13.8, "partly_crystallised": false, "strongest_bragg_peak_of_the_cations": 0.342, "barriers_ev": {"electrons": 0.339, "holes": 0.295}, "r2scan_gap_at_one_k_point_ev": 0.482, "largest_force_left_ev_angstrom": 0.141, "structure_from_learned_potential": {"lattice_angstrom": [[9.228, 5.328, 0.0], [-9.228, 5.328, 0.0], [0.0, 0.0, 46.749]], "sites_fractional": [["Si", 0.0027, 0.5001, 0.5878], ["Si", 0.1703, 0.8376, 0.5872], ["Si", 0.0025, 0.0019, 0.5779], ["Si", 0.1626, 0.3281, 0.5888], ["Si", 0.3314, 0.6638, 0.5871], ["Si", 0.3382, 0.1693, 0.5878], ["Si", 0.4974, 0.5, 0.5874], ["Si", 0.6678, 0.8289, 0.5881], ["Si", 0.5011, 0.0011, 0.5856], ["Si", 0.6696, 0.3385, 0.5862], ["Si", 0.8347, 0.6703, 0.5867], ["Si", 0.8382, 0.1728, 0.5859], ["C", 0.1677, 0.6692, 0.5737], ["C", 0.335, 0.002, 0.5732], ["C", 0.1711, 0.1676, 0.5728], ["C", 0.3304, 0.4973, 0.5736], ["C", 0.5009, 0.8325, 0.5738], ["C", 0.501, 0.3352, 0.5733], ["C", 0.6667, 0.6646, 0.5731], ["C", 0.8335, 0.0009, 0.5733], ["C", 0.6683, 0.1689, 0.5731], ["C", 0.837, 0.5038, 0.5735], ["C", 0.0023, 0.834, 0.5724], ["C", 0.0028, 0.3356, 0.5727], ["Si", 0.167, 0.667, 0.5329], ["Si", 0.3337, 0.0003, 0.5326], ["Si", 0.1685, 0.1679, 0.5318], ["Si", 0.3325, 0.4996, 0.533], ["Si", 0.4997, 0.8325, 0.5329], ["Si", 0.5002, 0.3338, 0.5327], ["Si", 0.6658, 0.6655, 0.5327], ["Si", 0.8324, 0.0, 0.5318], ["Si", 0.6669, 0.1675, 0.5324], ["Si", 0.8338, 0.5005, 0.5328], ["Si", 0.0004, 0.8326, 0.5315], ["Si", 0.0009, 0.3346, 0.5326], ["C", 0.1667, 0.5, 0.519], ["C", 0.3333, 0.8333, 0.519], ["C", 0.1667, 1.0, 0.519], ["C", 0.3333, 0.3333, 0.519], ["C", 0.5, 0.6667, 0.519], ["C", 0.5, 0.1667, 0.519], ["C", 0.6667, 0.5, 0.519], ["C", 0.8333, 0.8333, 0.519], ["C", 0.6667, 1.0, 0.519], ["C", 0.8333, 0.3333, 0.519], ["C", 0.0, 0.6667, 0.519], ["C", 0.0, 0.1667, 0.519], ["Si", 0.1667, 0.5, 0.4785], ["Si", 0.3333, 0.8333, 0.4785], ["Si", 0.1667, 1.0, 0.4785], ["Si", 0.3333, 0.3333, 0.4785], ["Si", 0.5, 0.6667, 0.4785], ["Si", 0.5, 0.1667, 0.4785], ["Si", 0.6667, 0.5, 0.4785], ["Si", 0.8333, 0.8333, 0.4785], ["Si", 0.6667, 1.0, 0.4785], ["Si", 0.8333, 0.3333, 0.4785], ["Si", 0.0, 0.6667, 0.4785], ["Si", 0.0, 0.1667, 0.4785], ["C", 0.1667, 0.6667, 0.465], ["C", 0.3333, 0.0, 0.465], ["C", 0.1667, 0.1667, 0.465], ["C", 0.3333, 0.5, 0.465], ["C", 0.5, 0.8333, 0.465], ["C", 0.5, 0.3333, 0.465], ["C", 0.6667, 0.6667, 0.465], ["C", 0.8333, 0.0, 0.465], ["C", 0.6667, 0.1667, 0.465], ["C", 0.8333, 0.5, 0.465], ["C", 0.0, 0.8333, 0.465], ["C", 0.0, 0.3333, 0.465], ["Si", 0.1667, 0.6667, 0.4246], ["Si", 0.3333, 0.0, 0.4246], ["Si", 0.1667, 0.1667, 0.4246], ["Si", 0.3333, 0.5, 0.4246], ["Si", 0.5, 0.8333, 0.4246], ["Si", 0.5, 0.3333, 0.4246], ["Si", 0.6667, 0.6667, 0.4246], ["Si", 0.8333, 0.0, 0.4246], ["Si", 0.6667, 0.1667, 0.4246], ["Si", 0.8333, 0.5, 0.4246], ["Si", 0.0, 0.8333, 0.4246], ["Si", 0.0, 0.3333, 0.4246], ["C", 1.0, 0.5, 0.4113], ["C", 0.1667, 0.8333, 0.4113], ["C", 0.0, 0.0, 0.4113], ["C", 0.1667, 0.3333, 0.4113], ["C", 0.3333, 0.6667, 0.4113], ["C", 0.3333, 0.1667, 0.4113], ["C", 0.5, 0.5, 0.4113], ["C", 0.6667, 0.8333, 0.4113], ["C", 0.5, 1.0, 0.4113], ["C", 0.6667, 0.3333, 0.4113], ["C", 0.8333, 0.6667, 0.4113], ["C", 0.8333, 0.1667, 0.4113], ["Si", 1.0, 0.5, 0.3708], ["Si", 0.1667, 0.8333, 0.3708], ["Si", 0.0, 0.0, 0.3708], ["Si", 0.1667, 0.3333, 0.3708], ["Si", 0.3333, 0.6667, 0.3708], ["Si", 0.3333, 0.1667, 0.3708], ["Si", 0.5, 0.5, 0.3708], ["Si", 0.6667, 0.8333, 0.3708], ["Si", 0.5, 1.0, 0.3708], ["Si", 0.6667, 0.3333, 0.3708], ["Si", 0.8333, 0.6667, 0.3708], ["Si", 0.8333, 0.1667, 0.3708], ["C", 0.1667, 0.6667, 0.3573], ["C", 0.3333, 0.0, 0.3573], ["C", 0.1667, 0.1667, 0.3573], ["C", 0.3333, 0.5, 0.3573], ["C", 0.5, 0.8333, 0.3573], ["C", 0.5, 0.3333, 0.3573], ["C", 0.6667, 0.6667, 0.3573], ["C", 0.8333, 0.0, 0.3573], ["C", 0.6667, 0.1667, 0.3573], ["C", 0.8333, 0.5, 0.3573], ["C", 0.0, 0.8333, 0.3573], ["C", 0.0, 0.3333, 0.3573], ["H", 0.1667, 0.6667, 0.3344], ["H", 0.3333, 0.0, 0.3344], ["H", 0.1667, 0.1667, 0.3344], ["H", 0.3333, 0.5, 0.3344], ["H", 0.5, 0.8333, 0.3344], ["H", 0.5, 0.3333, 0.3344], ["H", 0.6667, 0.6667, 0.3344], ["H", 0.8333, 0.0, 0.3344], ["H", 0.6667, 0.1667, 0.3344], ["H", 0.8333, 0.5, 0.3344], ["H", 0.0, 0.8333, 0.3344], ["H", 0.0, 0.3333, 0.3344], ["Si", 0.9929, 0.4971, 0.0019], ["Si", 0.1706, 0.835, 0.0007], ["Si", 1.0, 0.9991, 0.9988], ["Si", 0.1644, 0.3346, 0.9994], ["Si", 0.3297, 0.6646, 0.9992], ["Si", 0.3318, 0.168, 0.9964], ["Si", 0.4981, 0.5007, 0.9977], ["Si", 0.6662, 0.8338, 0.0004], ["Si", 0.5014, 0.0087, 0.9994], ["Si", 0.664, 0.3351, 0.0017], ["Si", 0.83, 0.6658, 0.0005], ["Si", 0.831, 0.1619, 0.0012], ["C", 0.1641, 0.6639, 0.0137], ["C", 0.3348, 0.0042, 0.0132], ["C", 0.1652, 0.1671, 0.0123], ["C", 0.3318, 0.5006, 0.0131], ["C", 0.4976, 0.8357, 0.0122], ["C", 0.4964, 0.3337, 0.013], ["C", 0.6646, 0.6668, 0.0135], ["C", 0.8334, 0.9979, 0.014], ["C", 0.6673, 0.1681, 0.0143], ["C", 0.8307, 0.5019, 0.0149], ["C", 0.9999, 0.8328, 0.0132], ["C", 0.997, 0.3316, 0.0139], ["Si", 0.1665, 0.6661, 0.0539], ["Si", 0.334, 0.0015, 0.0534], ["Si", 0.1668, 0.1668, 0.053], ["Si", 0.3333, 0.5, 0.0534], ["Si", 0.4992, 0.8337, 0.0533], ["Si", 0.499, 0.3332, 0.0532], ["Si", 0.6661, 0.6664, 0.0536], ["Si", 0.8337, 0.9995, 0.054], ["Si", 0.6664, 0.1671, 0.0543], ["Si", 0.8323, 0.5002, 0.0546], ["Si", 1.0, 0.8335, 0.0536], ["Si", 0.9998, 0.3328, 0.054], ["C", 0.1667, 0.5, 0.0672], ["C", 0.3333, 0.8333, 0.0672], ["C", 0.1667, 1.0, 0.0672], ["C", 0.3333, 0.3333, 0.0672], ["C", 0.5, 0.6667, 0.0672], ["C", 0.5, 0.1667, 0.0672], ["C", 0.6667, 0.5, 0.0672], ["C", 0.8333, 0.8333, 0.0672], ["C", 0.6667, 1.0, 0.0672], ["C", 0.8333, 0.3333, 0.0672], ["C", 0.0, 0.6667, 0.0672], ["C", 0.0, 0.1667, 0.0672], ["Si", 0.1667, 0.5, 0.1077], ["Si", 0.3333, 0.8333, 0.1077], ["Si", 0.1667, 1.0, 0.1077], ["Si", 0.3333, 0.3333, 0.1077], ["Si", 0.5, 0.6667, 0.1077], ["Si", 0.5, 0.1667, 0.1077], ["Si", 0.6667, 0.5, 0.1077], ["Si", 0.8333, 0.8333, 0.1077], ["Si", 0.6667, 1.0, 0.1077], ["Si", 0.8333, 0.3333, 0.1077], ["Si", 0.0, 0.6667, 0.1077], ["Si", 0.0, 0.1667, 0.1077], ["C", 0.1667, 0.6667, 0.1212], ["C", 0.3333, 0.0, 0.1212], ["C", 0.1667, 0.1667, 0.1212], ["C", 0.3333, 0.5, 0.1212], ["C", 0.5, 0.8333, 0.1212], ["C", 0.5, 0.3333, 0.1212], ["C", 0.6667, 0.6667, 0.1212], ["C", 0.8333, 0.0, 0.1212], ["C", 0.6667, 0.1667, 0.1212], ["C", 0.8333, 0.5, 0.1212], ["C", 0.0, 0.8333, 0.1212], ["C", 0.0, 0.3333, 0.1212], ["Si", 0.1667, 0.6667, 0.1616], ["Si", 0.3333, 0.0, 0.1616], ["Si", 0.1667, 0.1667, 0.1616], ["Si", 0.3333, 0.5, 0.1616], ["Si", 0.5, 0.8333, 0.1616], ["Si", 0.5, 0.3333, 0.1616], ["Si", 0.6667, 0.6667, 0.1616], ["Si", 0.8333, 0.0, 0.1616], ["Si", 0.6667, 0.1667, 0.1616], ["Si", 0.8333, 0.5, 0.1616], ["Si", 0.0, 0.8333, 0.1616], ["Si", 0.0, 0.3333, 0.1616], ["C", 1.0, 0.5, 0.1749], ["C", 0.1667, 0.8333, 0.1749], ["C", 0.0, 0.0, 0.1749], ["C", 0.1667, 0.3333, 0.1749], ["C", 0.3333, 0.6667, 0.1749], ["C", 0.3333, 0.1667, 0.1749], ["C", 0.5, 0.5, 0.1749], ["C", 0.6667, 0.8333, 0.1749], ["C", 0.5, 1.0, 0.1749], ["C", 0.6667, 0.3333, 0.1749], ["C", 0.8333, 0.6667, 0.1749], ["C", 0.8333, 0.1667, 0.1749], ["Si", 1.0, 0.5, 0.2154], ["Si", 0.1667, 0.8333, 0.2154], ["Si", 0.0, 0.0, 0.2154], ["Si", 0.1667, 0.3333, 0.2154], ["Si", 0.3333, 0.6667, 0.2154], ["Si", 0.3333, 0.1667, 0.2154], ["Si", 0.5, 0.5, 0.2154], ["Si", 0.6667, 0.8333, 0.2154], ["Si", 0.5, 1.0, 0.2154], ["Si", 0.6667, 0.3333, 0.2154], ["Si", 0.8333, 0.6667, 0.2154], ["Si", 0.8333, 0.1667, 0.2154], ["C", 0.1667, 0.6667, 0.2289], ["C", 0.3333, 0.0, 0.2289], ["C", 0.1667, 0.1667, 0.2289], ["C", 0.3333, 0.5, 0.2289], ["C", 0.5, 0.8333, 0.2289], ["C", 0.5, 0.3333, 0.2289], ["C", 0.6667, 0.6667, 0.2289], ["C", 0.8333, 0.0, 0.2289], ["C", 0.6667, 0.1667, 0.2289], ["C", 0.8333, 0.5, 0.2289], ["C", 0.0, 0.8333, 0.2289], ["C", 0.0, 0.3333, 0.2289], ["H", 0.1667, 0.6667, 0.2518], ["H", 0.3333, 0.0, 0.2518], ["H", 0.1667, 0.1667, 0.2518], ["H", 0.3333, 0.5, 0.2518], ["H", 0.5, 0.8333, 0.2518], ["H", 0.5, 0.3333, 0.2518], ["H", 0.6667, 0.6667, 0.2518], ["H", 0.8333, 0.0, 0.2518], ["H", 0.6667, 0.1667, 0.2518], ["H", 0.8333, 0.5, 0.2518], ["H", 0.0, 0.8333, 0.2518], ["H", 0.0, 0.3333, 0.2518], ["O", 0.4361, 0.7376, 0.6861], ["Lu", 0.4979, 0.1577, 0.716], ["Lu", 0.7593, 0.8363, 0.8766], ["Lu", 0.6618, 0.6723, 0.9363], ["Lu", 0.6694, 0.1666, 0.6459], ["Lu", 0.4136, 0.6196, 0.7642], ["O", 0.9911, 0.988, 0.964], ["Lu", 0.6396, 0.9182, 0.7095], ["O", 0.1816, 0.8344, 0.9666], ["O", 0.8725, 0.8761, 0.8033], ["O", 0.6057, 0.8382, 0.7567], ["Lu", 0.2901, 0.4707, 0.6501], ["Lu", 0.1306, 0.509, 0.9368], ["O", 0.3702, 0.9176, 0.9116], ["N", 0.3247, 0.389, 0.7569], ["O", 0.8421, 0.1815, 0.6204], ["O", 0.69, 0.1259, 0.7312], ["O", 0.759, 0.7876, 0.7057], ["N", 0.1336, 0.8052, 0.6828], ["O", 0.1599, 0.3467, 0.9646], ["Lu", 0.8894, 0.2106, 0.7557], ["N", 0.4971, 0.5059, 0.9619], ["O", 0.061, 0.6457, 0.9143], ["O", 0.2317, 0.6415, 0.7496], ["O", 0.5929, 0.3847, 0.7253], ["N", 0.1468, 0.2986, 0.6241], ["O", 0.33, 0.6587, 0.6226], ["O", 0.5735, 0.576, 0.8937], ["O", 0.6551, 0.8806, 0.9132], ["O", 0.5015, 0.003, 0.6214], ["Lu", 0.2669, 0.7458, 0.7081], ["N", 0.9559, 0.7456, 0.7428], ["O", 0.9472, 0.0482, 0.7362], ["Lu", 0.4815, 0.8519, 0.9394], ["O", 0.826, 0.6584, 0.9651], ["O", 0.0074, 0.5043, 0.6225], ["Lu", 0.0353, 0.6219, 0.7665], ["O", 0.7283, 0.1312, 0.7922], ["O", 0.2659, 0.1791, 0.8187], ["O", 0.3218, 0.6651, 0.9636], ["O", 0.5192, 0.0314, 0.9641], ["O", 0.7815, 0.6713, 0.8498], ["O", 0.3125, 0.6784, 0.8669], ["Lu", 0.8242, 0.8454, 0.7587], ["Lu", 0.5596, 0.3988, 0.6535], ["Lu", 0.7867, 0.3085, 0.9447], ["O", 0.968, 0.483, 0.9671], ["N", 0.4098, 0.5814, 0.8112], ["Lu", 0.7977, 0.8018, 0.6567], ["O", 0.263, 0.111, 0.7066], ["O", 0.1636, 0.8465, 0.6223], ["O", 0.189, 0.3393, 0.8505], ["O", 0.9357, 0.2886, 0.9193], ["O", 0.0156, 0.99, 0.6643], ["O", 0.9746, 0.5996, 0.8104], ["Lu", 0.5394, 0.9985, 0.7672], ["O", 0.4804, 0.171, 0.7717], ["O", 0.4868, 0.4946, 0.6226], ["Lu", 0.8708, 0.0332, 0.932], ["O", 0.6055, 0.3216, 0.8317], ["Lu", 0.0035, 0.2882, 0.8764], ["Lu", 0.3634, 0.5132, 0.8712], ["N", 0.6748, 0.8205, 0.6237], ["Lu", 0.183, 0.125, 0.8628], ["Lu", 0.046, 0.9267, 0.7104], ["Lu", 0.7648, 0.5955, 0.7158], ["Lu", 0.4195, 0.12, 0.8158], ["Lu", 0.2102, 0.7839, 0.8832], ["O", 0.7755, 0.5748, 0.6712], ["O", 0.4137, 0.4231, 0.6803], ["Lu", 0.5958, 0.3922, 0.8775], ["O", 0.0053, 0.2209, 0.7942], ["N", 0.6436, 0.8567, 0.8392], ["Lu", 0.0112, 0.7851, 0.9396], ["O", 0.8702, 0.829, 0.9162], ["O", 0.3426, 0.1709, 0.6225], ["Lu", 0.8376, 0.0679, 0.8238], ["O", 0.1206, 0.3402, 0.6841], ["O", 0.5072, 0.1824, 0.6713], ["N", 0.7177, 0.0199, 0.6693], ["N", 0.9473, 0.0652, 0.874], ["Lu", 0.9982, 0.6578, 0.6481], ["O", 0.8611, 0.2678, 0.8445], ["Lu", 0.4286, 0.1294, 0.9247], ["Lu", 0.2432, 0.0182, 0.6564], ["Lu", 0.9828, 0.784, 0.8281], ["Lu", 0.3257, 0.3462, 0.9365], ["Lu", 0.424, 0.7761, 0.8293], ["O", 0.397, 0.918, 0.8034], ["Lu", 0.5105, 0.8343, 0.6448], ["O", 0.6669, 0.8387, 0.9654], ["O", 0.8555, 0.6955, 0.6214], ["O", 0.6738, 0.3438, 0.6213], ["Lu", 0.81, 0.3609, 0.8109], ["Lu", 0.978, 0.1718, 0.655], ["O", 0.6504, 0.6139, 0.7706], ["Lu", 0.6549, 0.6862, 0.8156], ["O", 0.887, 0.4054, 0.7654], ["O", 0.8189, 0.1482, 0.9664], ["N", 0.1657, 0.9134, 0.8552], ["O", 0.424, 0.9346, 0.7254], ["Lu", 0.2234, 0.3375, 0.8033], ["N", 0.3722, 0.2522, 0.8924], ["O", 0.2295, 0.441, 0.9068], ["Lu", 0.2618, 0.3098, 0.7123], ["N", 0.3339, 0.175, 0.9606], ["O", 0.6451, 0.301, 0.9131], ["Lu", 0.5188, 0.3857, 0.7657]]}, "structure_after_r2scan": {"lattice_angstrom": [[9.228, 5.328, 0.0], [-9.228, 5.328, 0.0], [0.0, 0.0, 46.749]], "sites_fractional": [["Si", 0.0031, 0.4987, 0.5873], ["Si", 0.1696, 0.8354, 0.5872], ["Si", 0.0025, 0.0011, 0.5783], ["Si", 0.1643, 0.329, 0.588], ["Si", 0.3332, 0.6653, 0.587], ["Si", 0.3388, 0.1684, 0.5877], ["Si", 0.4987, 0.499, 0.5865], ["Si", 0.6649, 0.8278, 0.587], ["Si", 0.5036, 0.0014, 0.5858], ["Si", 0.6702, 0.3351, 0.5851], ["Si", 0.833, 0.6673, 0.5868], ["Si", 0.8395, 0.1718, 0.5853], ["C", 0.1681, 0.6681, 0.5736], ["C", 0.3356, 0.0009, 0.5735], ["C", 0.1712, 0.1666, 0.5727], ["C", 0.3321, 0.4986, 0.5733], ["C", 0.5001, 0.8327, 0.573], ["C", 0.5015, 0.3338, 0.5728], ["C", 0.6672, 0.6641, 0.5727], ["C", 0.8336, 0.9997, 0.5728], ["C", 0.6696, 0.1672, 0.5723], ["C", 0.8372, 0.5028, 0.5732], ["C", 0.0012, 0.8327, 0.5727], ["C", 0.0034, 0.335, 0.5721], ["Si", 0.1674, 0.6669, 0.533], ["Si", 0.3339, 0.0, 0.5329], ["Si", 0.1683, 0.1674, 0.5318], ["Si", 0.3326, 0.4999, 0.533], ["Si", 0.4993, 0.8324, 0.5327], ["Si", 0.5002, 0.3333, 0.5326], ["Si", 0.6661, 0.6653, 0.5326], ["Si", 0.8327, 0.9998, 0.5317], ["Si", 0.6671, 0.167, 0.5323], ["Si", 0.8338, 0.5005, 0.5328], ["Si", 0.0001, 0.8324, 0.5317], ["Si", 0.0011, 0.3346, 0.5324], ["C", 0.1667, 0.5, 0.519], ["C", 0.3333, 0.8333, 0.519], ["C", 0.1667, 1.0, 0.519], ["C", 0.3333, 0.3333, 0.519], ["C", 0.5, 0.6667, 0.519], ["C", 0.5, 0.1667, 0.519], ["C", 0.6667, 0.5, 0.519], ["C", 0.8333, 0.8333, 0.519], ["C", 0.6667, 1.0, 0.519], ["C", 0.8333, 0.3333, 0.519], ["C", 0.0, 0.6667, 0.519], ["C", 0.0, 0.1667, 0.519], ["Si", 0.1667, 0.5, 0.4785], ["Si", 0.3333, 0.8333, 0.4785], ["Si", 0.1667, 1.0, 0.4785], ["Si", 0.3333, 0.3333, 0.4785], ["Si", 0.5, 0.6667, 0.4785], ["Si", 0.5, 0.1667, 0.4785], ["Si", 0.6667, 0.5, 0.4785], ["Si", 0.8333, 0.8333, 0.4785], ["Si", 0.6667, 1.0, 0.4785], ["Si", 0.8333, 0.3333, 0.4785], ["Si", 0.0, 0.6667, 0.4785], ["Si", 0.0, 0.1667, 0.4785], ["C", 0.1667, 0.6667, 0.465], ["C", 0.3333, 0.0, 0.465], ["C", 0.1667, 0.1667, 0.465], ["C", 0.3333, 0.5, 0.465], ["C", 0.5, 0.8333, 0.465], ["C", 0.5, 0.3333, 0.465], ["C", 0.6667, 0.6667, 0.465], ["C", 0.8333, 0.0, 0.465], ["C", 0.6667, 0.1667, 0.465], ["C", 0.8333, 0.5, 0.465], ["C", 0.0, 0.8333, 0.465], ["C", 0.0, 0.3333, 0.465], ["Si", 0.1667, 0.6667, 0.4246], ["Si", 0.3333, 0.0, 0.4246], ["Si", 0.1667, 0.1667, 0.4246], ["Si", 0.3333, 0.5, 0.4246], ["Si", 0.5, 0.8333, 0.4246], ["Si", 0.5, 0.3333, 0.4246], ["Si", 0.6667, 0.6667, 0.4246], ["Si", 0.8333, 0.0, 0.4246], ["Si", 0.6667, 0.1667, 0.4246], ["Si", 0.8333, 0.5, 0.4246], ["Si", 0.0, 0.8333, 0.4246], ["Si", 0.0, 0.3333, 0.4246], ["C", 1.0, 0.5, 0.4113], ["C", 0.1667, 0.8333, 0.4113], ["C", 0.0, 0.0, 0.4113], ["C", 0.1667, 0.3333, 0.4113], ["C", 0.3333, 0.6667, 0.4113], ["C", 0.3333, 0.1667, 0.4113], ["C", 0.5, 0.5, 0.4113], ["C", 0.6667, 0.8333, 0.4113], ["C", 0.5, 1.0, 0.4113], ["C", 0.6667, 0.3333, 0.4113], ["C", 0.8333, 0.6667, 0.4113], ["C", 0.8333, 0.1667, 0.4113], ["Si", 1.0, 0.5, 0.3708], ["Si", 0.1667, 0.8333, 0.3708], ["Si", 0.0, 0.0, 0.3708], ["Si", 0.1667, 0.3333, 0.3708], ["Si", 0.3333, 0.6667, 0.3708], ["Si", 0.3333, 0.1667, 0.3708], ["Si", 0.5, 0.5, 0.3708], ["Si", 0.6667, 0.8333, 0.3708], ["Si", 0.5, 1.0, 0.3708], ["Si", 0.6667, 0.3333, 0.3708], ["Si", 0.8333, 0.6667, 0.3708], ["Si", 0.8333, 0.1667, 0.3708], ["C", 0.1667, 0.6667, 0.3573], ["C", 0.3333, 0.0, 0.3573], ["C", 0.1667, 0.1667, 0.3573], ["C", 0.3333, 0.5, 0.3573], ["C", 0.5, 0.8333, 0.3573], ["C", 0.5, 0.3333, 0.3573], ["C", 0.6667, 0.6667, 0.3573], ["C", 0.8333, 0.0, 0.3573], ["C", 0.6667, 0.1667, 0.3573], ["C", 0.8333, 0.5, 0.3573], ["C", 0.0, 0.8333, 0.3573], ["C", 0.0, 0.3333, 0.3573], ["H", 0.1667, 0.6667, 0.3344], ["H", 0.3333, 0.0, 0.3344], ["H", 0.1667, 0.1667, 0.3344], ["H", 0.3333, 0.5, 0.3344], ["H", 0.5, 0.8333, 0.3344], ["H", 0.5, 0.3333, 0.3344], ["H", 0.6667, 0.6667, 0.3344], ["H", 0.8333, 0.0, 0.3344], ["H", 0.6667, 0.1667, 0.3344], ["H", 0.8333, 0.5, 0.3344], ["H", 0.0, 0.8333, 0.3344], ["H", 0.0, 0.3333, 0.3344], ["Si", 0.9917, 0.4941, 0.0016], ["Si", 0.1705, 0.834, 0.0002], ["Si", 0.9988, 0.997, 0.9986], ["Si", 0.1635, 0.3337, 0.9993], ["Si", 0.3277, 0.6629, 0.9987], ["Si", 0.3274, 0.1648, 0.9961], ["Si", 0.4968, 0.5008, 0.9977], ["Si", 0.6645, 0.8326, 0.0005], ["Si", 0.4996, 0.0089, 0.9992], ["Si", 0.6612, 0.3343, 0.0089], ["Si", 0.8283, 0.6656, 0.0006], ["Si", 0.8345, 0.1596, 0.0011], ["C", 0.1621, 0.6621, 0.0132], ["C", 0.3338, 0.0034, 0.0131], ["C", 0.1634, 0.166, 0.0122], ["C", 0.3311, 0.4999, 0.013], ["C", 0.4961, 0.8357, 0.0118], ["C", 0.4938, 0.332, 0.0129], ["C", 0.6634, 0.6658, 0.0136], ["C", 0.8324, 0.9956, 0.0141], ["C", 0.6686, 0.1688, 0.0136], ["C", 0.8297, 0.5007, 0.0149], ["C", 0.9996, 0.8312, 0.0129], ["C", 0.9966, 0.3304, 0.014], ["Si", 0.1664, 0.6655, 0.0536], ["Si", 0.3331, 0.0007, 0.0533], ["Si", 0.166, 0.166, 0.0528], ["Si", 0.3331, 0.5003, 0.0532], ["Si", 0.4982, 0.8332, 0.0531], ["Si", 0.4977, 0.333, 0.0541], ["Si", 0.6659, 0.6668, 0.0536], ["Si", 0.8342, 0.9992, 0.0539], ["Si", 0.6669, 0.1664, 0.0549], ["Si", 0.8333, 0.501, 0.0553], ["Si", 0.9999, 0.8336, 0.0534], ["Si", 0.0004, 0.3326, 0.054], ["C", 0.1667, 0.5, 0.0672], ["C", 0.3333, 0.8333, 0.0672], ["C", 0.1667, 1.0, 0.0672], ["C", 0.3333, 0.3333, 0.0672], ["C", 0.5, 0.6667, 0.0672], ["C", 0.5, 0.1667, 0.0672], ["C", 0.6667, 0.5, 0.0672], ["C", 0.8333, 0.8333, 0.0672], ["C", 0.6667, 1.0, 0.0672], ["C", 0.8333, 0.3333, 0.0672], ["C", 0.0, 0.6667, 0.0672], ["C", 0.0, 0.1667, 0.0672], ["Si", 0.1667, 0.5, 0.1077], ["Si", 0.3333, 0.8333, 0.1077], ["Si", 0.1667, 1.0, 0.1077], ["Si", 0.3333, 0.3333, 0.1077], ["Si", 0.5, 0.6667, 0.1077], ["Si", 0.5, 0.1667, 0.1077], ["Si", 0.6667, 0.5, 0.1077], ["Si", 0.8333, 0.8333, 0.1077], ["Si", 0.6667, 1.0, 0.1077], ["Si", 0.8333, 0.3333, 0.1077], ["Si", 0.0, 0.6667, 0.1077], ["Si", 0.0, 0.1667, 0.1077], ["C", 0.1667, 0.6667, 0.1212], ["C", 0.3333, 0.0, 0.1212], ["C", 0.1667, 0.1667, 0.1212], ["C", 0.3333, 0.5, 0.1212], ["C", 0.5, 0.8333, 0.1212], ["C", 0.5, 0.3333, 0.1212], ["C", 0.6667, 0.6667, 0.1212], ["C", 0.8333, 0.0, 0.1212], ["C", 0.6667, 0.1667, 0.1212], ["C", 0.8333, 0.5, 0.1212], ["C", 0.0, 0.8333, 0.1212], ["C", 0.0, 0.3333, 0.1212], ["Si", 0.1667, 0.6667, 0.1616], ["Si", 0.3333, 0.0, 0.1616], ["Si", 0.1667, 0.1667, 0.1616], ["Si", 0.3333, 0.5, 0.1616], ["Si", 0.5, 0.8333, 0.1616], ["Si", 0.5, 0.3333, 0.1616], ["Si", 0.6667, 0.6667, 0.1616], ["Si", 0.8333, 0.0, 0.1616], ["Si", 0.6667, 0.1667, 0.1616], ["Si", 0.8333, 0.5, 0.1616], ["Si", 0.0, 0.8333, 0.1616], ["Si", 0.0, 0.3333, 0.1616], ["C", 1.0, 0.5, 0.1749], ["C", 0.1667, 0.8333, 0.1749], ["C", 0.0, 0.0, 0.1749], ["C", 0.1667, 0.3333, 0.1749], ["C", 0.3333, 0.6667, 0.1749], ["C", 0.3333, 0.1667, 0.1749], ["C", 0.5, 0.5, 0.1749], ["C", 0.6667, 0.8333, 0.1749], ["C", 0.5, 1.0, 0.1749], ["C", 0.6667, 0.3333, 0.1749], ["C", 0.8333, 0.6667, 0.1749], ["C", 0.8333, 0.1667, 0.1749], ["Si", 1.0, 0.5, 0.2154], ["Si", 0.1667, 0.8333, 0.2154], ["Si", 0.0, 0.0, 0.2154], ["Si", 0.1667, 0.3333, 0.2154], ["Si", 0.3333, 0.6667, 0.2154], ["Si", 0.3333, 0.1667, 0.2154], ["Si", 0.5, 0.5, 0.2154], ["Si", 0.6667, 0.8333, 0.2154], ["Si", 0.5, 1.0, 0.2154], ["Si", 0.6667, 0.3333, 0.2154], ["Si", 0.8333, 0.6667, 0.2154], ["Si", 0.8333, 0.1667, 0.2154], ["C", 0.1667, 0.6667, 0.2289], ["C", 0.3333, 0.0, 0.2289], ["C", 0.1667, 0.1667, 0.2289], ["C", 0.3333, 0.5, 0.2289], ["C", 0.5, 0.8333, 0.2289], ["C", 0.5, 0.3333, 0.2289], ["C", 0.6667, 0.6667, 0.2289], ["C", 0.8333, 0.0, 0.2289], ["C", 0.6667, 0.1667, 0.2289], ["C", 0.8333, 0.5, 0.2289], ["C", 0.0, 0.8333, 0.2289], ["C", 0.0, 0.3333, 0.2289], ["H", 0.1667, 0.6667, 0.2518], ["H", 0.3333, 0.0, 0.2518], ["H", 0.1667, 0.1667, 0.2518], ["H", 0.3333, 0.5, 0.2518], ["H", 0.5, 0.8333, 0.2518], ["H", 0.5, 0.3333, 0.2518], ["H", 0.6667, 0.6667, 0.2518], ["H", 0.8333, 0.0, 0.2518], ["H", 0.6667, 0.1667, 0.2518], ["H", 0.8333, 0.5, 0.2518], ["H", 0.0, 0.8333, 0.2518], ["H", 0.0, 0.3333, 0.2518], ["O", 0.4498, 0.774, 0.6903], ["Lu", 0.4973, 0.1457, 0.7138], ["Lu", 0.7463, 0.8255, 0.8778], ["Lu", 0.6578, 0.6698, 0.9374], ["Lu", 0.6882, 0.1738, 0.6472], ["Lu", 0.4024, 0.6074, 0.7655], ["O", 0.9891, 0.9816, 0.9637], ["Lu", 0.6756, 0.9173, 0.7094], ["O", 0.1859, 0.8357, 0.9661], ["O", 0.8675, 0.8463, 0.8048], ["O", 0.5898, 0.8202, 0.7553], ["Lu", 0.3025, 0.4761, 0.6486], ["Lu", 0.1241, 0.5063, 0.9365], ["O", 0.3789, 0.9207, 0.911], ["N", 0.3148, 0.3766, 0.7571], ["O", 0.8482, 0.1789, 0.6197], ["O", 0.6701, 0.1045, 0.7299], ["O", 0.7566, 0.7603, 0.697], ["N", 0.131, 0.7978, 0.6827], ["O", 0.1558, 0.3457, 0.9645], ["Lu", 0.8809, 0.1859, 0.7553], ["N", 0.4959, 0.5012, 0.9621], ["O", 0.0618, 0.6485, 0.9143], ["O", 0.2219, 0.6335, 0.7509], ["O", 0.5616, 0.3604, 0.7264], ["N", 0.155, 0.3054, 0.6234], ["O", 0.3362, 0.6646, 0.6226], ["O", 0.5595, 0.5769, 0.8952], ["O", 0.6543, 0.8841, 0.9136], ["O", 0.5124, 0.0083, 0.6213], ["Lu", 0.2695, 0.7601, 0.712], ["N", 0.931, 0.7182, 0.7402], ["O", 0.8965, 0.0024, 0.7328], ["Lu", 0.4836, 0.8553, 0.9406], ["O", 0.8221, 0.6519, 0.9654], ["O", 0.008, 0.5005, 0.622], ["Lu", 0.016, 0.6015, 0.766], ["O", 0.7316, 0.1046, 0.7903], ["O", 0.2804, 0.1853, 0.8189], ["O", 0.3188, 0.6624, 0.963], ["O", 0.526, 0.0427, 0.964], ["O", 0.7704, 0.6502, 0.8536], ["O", 0.3082, 0.6705, 0.8677], ["Lu", 0.8096, 0.8134, 0.7611], ["Lu", 0.5501, 0.3759, 0.6505], ["Lu", 0.7786, 0.2921, 0.9456], ["O", 0.957, 0.4741, 0.967], ["N", 0.3998, 0.5686, 0.8126], ["Lu", 0.8038, 0.819, 0.6526], ["O", 0.2517, 0.1069, 0.7023], ["O", 0.1585, 0.8391, 0.6221], ["O", 0.1737, 0.3231, 0.8499], ["O", 0.9227, 0.2858, 0.9186], ["O", 0.0226, 0.9918, 0.6606], ["O", 0.9426, 0.5754, 0.8091], ["Lu", 0.5276, 0.9872, 0.7683], ["O", 0.5385, 0.199, 0.7848], ["O", 0.4892, 0.4913, 0.6215], ["Lu", 0.8753, 0.0304, 0.9304], ["O", 0.6036, 0.3019, 0.8403], ["Lu", 0.9893, 0.2775, 0.8755], ["Lu", 0.3501, 0.4971, 0.8714], ["N", 0.6633, 0.8195, 0.6224], ["Lu", 0.177, 0.1191, 0.8637], ["Lu", 0.0348, 0.9089, 0.7084], ["Lu", 0.7435, 0.5664, 0.7118], ["Lu", 0.4158, 0.1041, 0.8239], ["Lu", 0.2154, 0.7851, 0.8839], ["O", 0.7756, 0.5003, 0.6718], ["O", 0.4389, 0.4414, 0.6792], ["Lu", 0.5976, 0.3969, 0.8799], ["O", 0.0034, 0.174, 0.7904], ["N", 0.6444, 0.8434, 0.8384], ["Lu", 0.008, 0.7825, 0.9404], ["O", 0.8665, 0.8208, 0.9161], ["O", 0.3467, 0.173, 0.6225], ["Lu", 0.8376, 0.0493, 0.8224], ["O", 0.1388, 0.3423, 0.6834], ["O", 0.499, 0.1596, 0.6694], ["N", 0.7382, 0.0202, 0.6683], ["N", 0.9427, 0.0575, 0.877], ["Lu", 0.9896, 0.6422, 0.649], ["O", 0.8595, 0.2498, 0.8402], ["Lu", 0.4214, 0.1269, 0.9246], ["Lu", 0.2445, 0.0107, 0.656], ["Lu", 0.972, 0.7593, 0.831], ["Lu", 0.322, 0.346, 0.9369], ["Lu", 0.4227, 0.7669, 0.8303], ["O", 0.3931, 0.9097, 0.8051], ["Lu", 0.5105, 0.8423, 0.6466], ["O", 0.6622, 0.8343, 0.9656], ["O", 0.8469, 0.6844, 0.6221], ["O", 0.6738, 0.3331, 0.6198], ["Lu", 0.7738, 0.3256, 0.8086], ["Lu", 0.9921, 0.1769, 0.6546], ["O", 0.6338, 0.5942, 0.7729], ["Lu", 0.6439, 0.6602, 0.8182], ["O", 0.8828, 0.382, 0.7644], ["O", 0.8229, 0.1412, 0.9665], ["N", 0.1729, 0.9122, 0.854], ["O", 0.3682, 0.9499, 0.7351], ["Lu", 0.2123, 0.3216, 0.8031], ["N", 0.3661, 0.252, 0.8928], ["O", 0.2135, 0.4291, 0.9064], ["Lu", 0.2856, 0.3171, 0.7107], ["N", 0.3294, 0.1739, 0.9604], ["O", 0.6382, 0.2992, 0.9156], ["Lu", 0.5056, 0.3679, 0.7683]]}, "definitions": "The barrier for holes is the channel's valence edge less the insulator's, and that for electrons is the insulator's conduction edge less the channel's. By our own rule, the glass's valence edge passes over one filled level for every 20 anions, which in oxides usually puts it 0.2 to 0.7 eV under the highest, and with nitrogen can put it further. Its conduction edge passes over up to as many empty levels that are spread over fewer than ten atoms.", "run_times": ["r²SCAN and HSE06 on the channel's crystal (8 atoms): 8 s on 16 vCPUs (Intel Xeon).", "melt, quench and vibrations of the glass with PET-MAD, 6 runs (104 atoms): 1,142 to 2,724 s each on 4 vCPUs (AMD EPYC, Intel Xeon).", "r²SCAN relaxation of the glass in the DFT code, 6 runs (104 atoms): 261 to 567 s each on 16 vCPUs (AMD EPYC, Intel Xeon).", "levels of the glass in the DFT code, once with HSE06 and twice with dielectric-dependent PBE0, 6 runs (104 atoms): 663 to 1,160 s each on 16 vCPUs (AMD EPYC, Intel Xeon).", "melt and quench of the insulator on the channel with PET-MAD, 10 runs (276 atoms): 730 to 1,706 s each on 16 vCPUs (AMD EPYC, Intel Xeon).", "r²SCAN relaxation of the stack in the DFT code, 10 runs (372 atoms): 313 to 603 s each on 16 vCPUs (AMD EPYC, Intel Xeon)."]}